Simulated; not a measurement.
{"formula": "InSb2Se", "space_group": "Cm", "property": "orbital make-up of the electronic states", "method": {"name": "r²SCAN+rVV10, with Löwdin's projections of the states", "program": "our DFT code", "known_error": "In our tests on 61 crystals, our DFT code and VASP agreed within 0.05 eV on a centre and 1 point on a share nine times in ten, but another choice of orbitals often changes a share by 10 to 60% of itself, and typically moves a centre by 0.1 eV, or by 0.3 for an early metal's d and 0.7 for a metal's p."}, "notes": ["Our DFT code projects the states on free atoms' orbitals, made orthogonal by Löwdin's method, and our own script averages over energy, so counts and shares are approximate.", "A shell's centre is the mean energy of the middle 80% of its filled states, over all its element's atoms, and its marks are the means around their 10% and 90% points. Its count includes its share of the bonds, so a formally empty shell has one too.", "Energies are from the Fermi level, and states are counted down to −17 eV. A shell may have gaps between its marks, so its centre is a mean and needn't be a level. Weight in a distant band can pull a mark far out, and the centre too.", "Densities of states are of both spins, and are converged to about 5%, except beside narrow peaks and in dips. Those at the Fermi level are averaged over about 0.1 eV, so beside a steep edge they take in its tail.", "The rest of the states lies in shells that aren't named, such as most elements' outer s, or in no orbital, as between the atoms.", "These states are calculated without spin–orbit coupling, which would split In 5p, Sb 5p and Se 4p."], "structure": {"cell": {"a": 14.335, "b": 4.212, "c": 7.913, "beta": 106.58}, "sites": [["In", "2a", 0, 0, 0], ["In", "2a", 0.2546, 0, 0.7437], ["Sb", "2a", 0.1058, 0, 0.4034], ["Sb", "2a", 0.3578, 0, 0.1379], ["Sb", "2a", 0.4933, 0, 0.4934], ["Sb", "2a", 0.7428, 0, 0.2357], ["Se", "2a", 0.6131, 0, 0.9224], ["Se", "2a", 0.8629, 0, 0.6793]], "relaxed_in": "r²SCAN+rVV10", "starting_structure": "a calculated one from the Alexandria database"}, "values": {"filled_shells": {"In 5s": {"electrons_per_atom": 1.4, "centre_eV": -4.85, "lower_mark_eV": -9.0, "upper_mark_eV": -0.6}, "In 5p": {"electrons_per_atom": 1.6, "centre_eV": null, "lower_mark_eV": null, "upper_mark_eV": -1.0}, "Sb 5s": {"electrons_per_atom": 1.7, "centre_eV": -9.27, "lower_mark_eV": -11.8, "upper_mark_eV": -3.9}, "Sb 5p": {"electrons_per_atom": 3.1, "centre_eV": -3.29, "lower_mark_eV": null, "upper_mark_eV": -1.1}, "Se 4p": {"electrons_per_atom": 4.5, "centre_eV": -3.34, "lower_mark_eV": -6.0, "upper_mark_eV": -1.4}}, "states_at_the_fermi_level_per_eV_per_atom": 0.24, "mean_states_per_eV_per_atom_in_ranges_from_the_fermi_level": {"−1.5 to 0 eV": 0.35, "−0.3 to 0 eV": 0.3, "0 to 0.3 eV": 0.26, "0 to 1.5 eV": 0.32}, "shares_at_the_fermi_level_percent": {"Sb 5p": 41, "In 5s": 19, "Se 4p": 18, "In 5p": 13, "Sb 5s": 6, "the rest": 4}, "states_at_the_fermi_level_per_eV_per_atom_of_its_element": {"In 5s": 0.18, "In 5p": 0.13, "Sb 5s": 0.029, "Sb 5p": 0.19, "Se 4p": 0.17}}, "ground_state": {"method": "r²SCAN+rVV10", "program": "our DFT code", "energy_above_hull_meV_per_atom": 95, "magnetic_order": "none"}, "notes_on_the_results": {"notes": ["Part of In 5p lies far down, among the s bands, which pull its lower mark down to −13.1 eV, and can pull its centre too, which comes out at −4.92 eV, so neither is given as a value.", "Part of Sb 5p lies far down, among the s bands, which pull its lower mark down to −7.9 eV, so that isn't given as a value.", "Within 1.5 eV of the Fermi level the density of states, per eV and atom and averaged over about 0.1 eV, is highest (0.80) at the upper end of that range. Within 1.5 eV of the Fermi level it is lowest (0.18) at +0.70 eV."]}, "run_times": {"this_property": ["Our DFT code, r²SCAN+rVV10 single point with density of states (8 atoms, 405 k-points, 2,304-point k-mesh for the density of states): 98 s on 16 vCPUs (AMD EPYC)."]}}